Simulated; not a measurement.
{"formula": "VAg2Au8", "space_group": "P-1", "property": "altermagnetism and spin splitting", "method": {"name": "r²SCAN", "program": "dft", "known_error": "Its classing of a given order agreed with a second analysis for all 137 antiferromagnets in our tests, so it is as sure as the calculated order and structure."}, "notes": ["In the calculated order, spins are opposed in all of the V–V pairs at 5.01 Å and in none at 6.53 Å. The real crystal's pattern can be another.", "The values leave out spin–orbit coupling.", "The remaining notes are on the crystal's structure and ground state.", "r²SCAN can give a metal moments that are too large, or that the real one lacks, and can choose the wrong order."], "values": {"is_altermagnet": false, "largest_spin_moment_within_a_sphere_μB": 2.43}, "structure": {"cell": {"a": 5.001, "b": 5.016, "c": 7.723, "alpha": 95.97, "beta": 91.7, "gamma": 98.61}, "sites": [["V", "1a", 0, 0, 0], ["Ag", "2i", 0.3678, 0.1866, 0.7258], ["Au", "2i", 0.0845, 0.5432, 0.1758], ["Au", "2i", 0.1709, 0.0876, 0.3559], ["Au", "2i", 0.2751, 0.6376, 0.5414], ["Au", "2i", 0.4588, 0.7382, 0.9104]], "relaxed_in": "r²SCAN", "starting_structure": "a calculated one from the Alexandria database"}, "ground_state": {"method": "r²SCAN", "program": "dft", "energy_above_hull_meV_per_atom": 32, "magnetic_order": "antiferromagnetic"}, "notes_on_the_results": {"notes": ["It isn't an altermagnet, since a translation takes one spin's atoms to the other's, which makes the two spins' bands the same at every k-point. None of the orders that were searched is one."]}}